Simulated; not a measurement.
{"formula": "Hf3Cu", "space_group": "Pm-3n", "property": "relaxed structure and formation energy", "method": {"name": "r²SCAN", "program": "dft", "known_error": "On alloys and other crystals with few anions or none in our tests, it missed measured formation enthalpies by 0.05 eV per atom and volumes by 1.5% on average. Its competing phases and elements may have used any of our builds. Put on one zero, their energies agreed within 0.13 meV per atom in nine of ten, but about one magnetic run in fifty ended in another state."}, "notes": ["A learned potential took the relaxation's first steps, and DFT finished it. No distortion of lower symmetry was looked for, except any that an order of spins or orbitals brings, so the crystal may be unstable against one.", "The values with spin–orbit coupling rest on a further run, with no atom moved. All the others leave it out.", "The hull is built from a list of measured and predicted phases of these elements, in the same method. Most of those were relaxed by a learned potential and then loosely by DFT, which in a few left the potential's cell as it was.", "In our tests the cohesive energies of 22 transition metals missed by 0.4 eV per atom on average, and a compound carries its elements' errors in proportion.", "The states at the Fermi level are averaged over about 0.1 eV.", "The formation energy is relative to hcp Hf and fcc Cu."], "values": {"formation_energy_eV_per_atom": 0.078, "energy_above_hull_meV_per_atom": 193, "cohesive_energy_eV_per_atom": 5.67, "band_gap_eV": 0.0, "states_at_fermi_level_per_eV_per_atom": 1.02, "unenhanced_sommerfeld_coefficient_mJ_per_K2_per_mol_of_atoms": 2.4, "density_g_per_cm3": 12.89, "volume_Å3_per_atom": 19.29, "magnetic_order": "none", "formation_energy_with_spin_orbit_eV_per_atom": 0.08, "band_gap_with_spin_orbit_eV": 0.0, "states_at_fermi_level_with_spin_orbit_per_eV_per_atom": 1.03, "dimensions_of_bonding": 3, "is_polar": false, "nearest_neighbours_Å": {"Hf–Hf": 2.68, "Hf–Cu": 3.0}, "neighbours": {"Hf": "10 Hf (2 at 2.68 and 8 at 3.28 Å) and 4 Cu at 3.00 Å", "Cu": "12 Hf at 3.00 Å [icosahedron]"}, "lowest_mixture_of_other_formulas": [{"formula": "Hf2Cu", "space_group": "I4/mmm", "share_of_atoms": 0.75, "formation_energy_eV_per_atom": -0.153, "structure_is_from": "the Materials Project"}, {"formula": "Hf", "share_of_atoms": 0.25}], "energy_above_that_mixture_meV_per_atom": 193}, "structure": {"cell": {"a": 5.364}, "sites": [["Hf", "6c", 0.25, 0, 0.5], ["Cu", "2a", 0, 0, 0]], "relaxed_in": "r²SCAN", "before_relaxation": {"source": "a guess, made by putting other elements into a known structure and scaling its cell", "space_group": "Pm-3n", "cell": {"a": 5.377}, "sites": [["Hf", "6c", 0.25, 0, 0.5], ["Cu", "2a", 0, 0, 0]]}}, "notes_on_the_results": {"notes": ["Another structure of this formula, one from Alexandria in space group P4/mmm, lies 152 meV per atom below the crystal. That structure has a formation energy of −0.074 eV per atom and 19.4 Å³ per atom, and is listed with 4 atoms in its primitive cell. On its own mesh of k-points, that structure's gap is zero in r²SCAN.", "No lower state came from starting with parallel or opposed spins."]}, "run_times": {"relaxation_and_ground_state": ["The learned potential PET-MAD, first guess at the structure, which DFT may not use (8 atoms): 12 s on 4 vCPUs (Intel Xeon).", "r²SCAN single point, 14 runs: from 6 s (8 atoms, 54 k-points, spin-polarised) to 1.9 min (16 atoms, 128 k-points, spin-polarised, light settings) on 4 vCPUs (Intel Xeon), summing to 11 min.", "r²SCAN single point, 2 runs (16 atoms, 128 k-points, spin-polarised, light settings): 15 s each on 16 vCPUs (Intel Xeon).", "r²SCAN relaxation (8 atoms, 256 k-points, 5 steps): 22 s on 4 vCPUs (Intel Xeon).", "r²SCAN single point with band energies (8 atoms, 500 k-points, bands at 68 k-points): 23 s on 4 vCPUs (Intel Xeon).", "r²SCAN single point with density of states (8 atoms, 128 k-points, 1,024-point k-mesh for the density of states): 14 s on 4 vCPUs (Intel Xeon).", "r²SCAN+SOC single point with density of states (8 atoms, 128 k-points, 1,024-point k-mesh for the density of states): 23 s on 16 vCPUs (Intel Xeon).", "Together these used 62 vCPU-minutes."]}}